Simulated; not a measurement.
{"formula": "Cs2SnI6", "space_group": "Fm-3m", "property": "relaxed structure and ground state", "method": {"name": "AM05", "program": "VASP 6.6.1", "in_general": "The crystal is relaxed with density functional theory in VASP, a plane-wave PAW code, using AM05, a GGA functional, with spin. DFT starts from a learned potential's guess (PET-MAD or PET-OMat) where that lies near the starting structure, and from the starting structure too where the guess goes far. A few collinear magnetic orders are tried wherever a moment survives, and the relaxation keeps the starting symmetry unless such an order lowers it. All this is at 0 K, for perfectly ordered crystals, without zero-point energy, spin–orbit coupling, a Hubbard U or long-range dispersion forces. VASP gives the energies, forces and stresses, and our own optimiser moves the atoms and the cell, with the stress corrected for the finite cutoff.", "caveats": ["Spin–orbit coupling, which is left out, may narrow or close this gap. In our tests on 207 iodides, pooled over methods from PBE and r²SCAN to hybrids and G₀W₀, it took 0.2 eV off the gap in the median, and up to 0.5."]}, "structure": {"cell": {"a": 11.935}, "sites": [["Cs", "8c", 0.25, 0.25, 0.25], ["Sn", "4a", 0, 0, 0], ["I", "24e", 0.2408, 0, 0]], "relaxed_in": "AM05", "starting_structure": "a measured one from the Crystallography Open Database", "before_relaxation": {"space_group": "Fm-3m", "cell": {"a": 11.628}, "sites": [["Cs", "8c", 0.25, 0.25, 0.25], ["Sn", "4a", 0, 0, 0], ["I", "24e", 0.2454, 0, 0]]}}, "values": {"volume_Å3_per_atom": 47.22, "density_g_per_cm3": 4.48, "formation_energy_eV_per_atom": -0.9, "band_gap_eV": 0.34, "least_direct_gap_eV": 0.34, "magnetic_order": "none"}, "measured": ["Measured at an unlisted temperature: a = 11.628 Å (Stoumpos et al., Inorganic Chemistry, 2013; COD 4335642). The relaxed volume is 8.1% larger. In the measured cell, the relaxed fractional coordinates put every atom within 0.06 Å of its measured place."], "notes_on_the_results": {"notes": ["Relaxed Cs₂SnI₆: space group Fm-3m, 9 atoms in the primitive cell, 47.22 Å³ per atom, 4.48 g/cm³", "Neighbours: Cs has 12 I at 4.22 Å [CsI₁₂ cuboctahedron]. Sn has 6 I at 2.87 Å [SnI₆ octahedron]. I has 1 Sn at 2.87 Å and 4 Cs at 4.22 Å.", "Formation energy: −0.900 eV per atom, from bcc Cs (space group Im-3m), grey Sn (space group Fd-3m) and solid I₂ (space group Cmce).", "Magnetism: no moments survive from a start with parallel spins.", "Band gap (AM05): 0.34 eV, direct, at Γ. Spin–orbit coupling, which is left out, may narrow or close this gap. In our tests on 207 iodides, pooled over methods from PBE and r²SCAN to hybrids and G₀W₀, it took 0.2 eV off the gap in the median, and up to 0.5."]}, "run_times": {"this_calculation": ["VASP, AM05 single point (9 atoms, 16 k-points, spin-polarised, light settings): 32 s on 16 vCPUs (AMD EPYC).", "The learned potential PET-OMat, finite-difference Hessian to precondition DFT's relaxation, 2 runs (9 atoms): 10 s each on 4 vCPUs (Intel Xeon).", "VASP, AM05 relaxation, 2 runs (9 atoms): 1.7 min (3×3×3 k-mesh, 4 steps) and 2.0 min (4×4×4 k-mesh, 3 steps) on 16 vCPUs (AMD EPYC).", "VASP, AM05 single point with band energies (9 atoms, 4×4×4 k-mesh, bands at 34 k-points): 2.0 min on 16 vCPUs (AMD EPYC).", "Together these used 1.7 vCPU-hours."]}}